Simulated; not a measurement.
{"material": "La₀.₅Y₀.₅Ga₀.₇₅Lu₀.₂₅O₃/BiScO₃ on La₀.₅Y₀.₅Ga₀.₇₅Lu₀.₂₅O₃(001)", "family": "junctions of perovskite oxides", "design": {"substrate": "La0.5Y0.5Ga0.75Lu0.25O3", "face": "001", "first": "La0.5Y0.5Ga0.75Lu0.25O3", "second": "BiScO3"}, "junction": "La₀.₅Y₀.₅Ga₀.₇₅Lu₀.₂₅O₃/BiScO₃ on La₀.₅Y₀.₅Ga₀.₇₅Lu₀.₂₅O₃(001)", "structure": "perovskite", "substrate": "La₀.₅Y₀.₅Ga₀.₇₅Lu₀.₂₅O₃", "face": "(001)", "method": {"program": "dft", "version": "0.2.0 for most permittivities and relaxations of superlattices", "settings": "PAW at 520 eV. Each layer is relaxed in r²SCAN as a strained bulk crystal. Its band edges are those of a dielectric-dependent hybrid, which is PBE0 with its share of exact exchange set once to the inverse of the layer's electronic permittivity in r²SCAN. r²SCAN adds the shifts from a finer k-mesh and from spin–orbit coupling. The potentials at the atoms of an r²SCAN superlattice line up the two layers, whose middles are held while the interfaces relax, and the barriers are the mean of its two interfaces'."}, "check_against_measurements": {"summary": "The barrier for holes was compared with five measured junctions (Schafranek et al., 2011; Treske et al., 2015; Baniecki et al., 2017; Kim et al., 2019; Hoffmann et al., 2026), which are too few for a verdict. Two of the five are photoemission values that their authors think 0.3 and 0.4 eV too small, and two more junctions were left out since laboratories disagree. Its mean error was 0.58 eV in a value, more than the measured values' mean size of 0.34 eV, and 0.43 eV in a change between two junctions, which beats predicting no change (0.73 eV) only through one of the five. Two barriers calculated as 1.1 eV were measured as 0.16 and 0.30 eV, and one calculated as −0.54 eV as 0.15 eV. HSE06, which hadn't been chosen beforehand, did better on the same five, with 0.37 eV in a value and 0.16 eV in a change. The barrier for electrons did worse than predicting no change, with a mean error of 1.2 eV on six junctions, whose values were derived from valence offsets and gaps, or from tunnelling fits that their authors call underestimates (Kim et al., 2017 and 2019; Cho et al., 2021). Alloys and the gaps are unchecked.", "properties": {"barrier for holes": {"bar": "missed, with too few cases, an error in a change of 0.43 eV, against a bar of 0.35 and 0.73 for predicting no change, and an error in a value of 0.58 eV, against a bar of 0.17", "least_change_taken_as_resolved": "0.75 eV"}}, "failed": {"barrier for electrons": "an error in a change of 0.83 eV, against a bar of 0.13 and 0.27 for predicting no change"}}, "warnings": "An alloy is one small ordered cell, the interfaces are undoped, and the atoms don't vibrate. Whether a layer could be grown, or would relax its strain, separate or take another structure, is untested. Each bulk layer keeps a centre of inversion, so a ferroelectric is calculated unpolarised. The superlattice's free planes can polarise. In five junctions with a titanate, barring their moves in the plane changed the r²SCAN line-up by up to 0.05 eV. Relaxed in the DFT code's r²SCAN, eleven alloys' lattice constants lay from 0.1% below to 0.8% above the interpolated ones, so an alloy's strains can be out by that much. Two B cations in equal amounts are in rock-salt order, whose gap may be far from a random alloy's. The layers share an AO plane at one interface and a BO₂ plane at the other, and the barriers are the mean of the two. Those planes leave no charge even where the cations' valences differ, so any electron gas is left out.", "definitions": "The barrier for electrons is the second layer's conduction edge less the first's, and that for holes is the first's valence edge less the second's. Of the four methods, the last is the result, and the only one that the check against measurements speaks of. The substrate only sets the lattice in the plane. Strain is positive under tension, against a lattice that in an alloy is interpolated linearly between calculated ones.", "barriers_from_the_first_layer_into_the_second_eV": {"r²SCAN": {"electrons": -0.771, "holes": -0.357}, "HSE06": {"electrons": -0.805, "holes": -0.873}, "dielectric-dependent hybrid": {"electrons": -0.972, "holes": -1.13}, "that hybrid with spin–orbit coupling": {"electrons": -1.491, "holes": -0.933}}, "calculated_alignment": "straddling (type I)", "layers": [{"material": "La₀.₅Y₀.₅Ga₀.₇₅Lu₀.₂₅O₃", "is_an_ordered_model_of_an_alloy": true, "strains_along_the_cell_vectors_in_the_plane_percent": [0.0, 0.0], "principal_strains_in_the_plane_percent": [0.0, 0.0], "strain_along_the_growth_percent": 0.57, "mean_bonds_A": {"Ga–O": 2.005, "Lu–O": 2.158}, "warning": "The spin–orbit shift of a valence edge with Lu 4f in it is r²SCAN's, and is too large. In LaLuO₃ the DFT code gives 0.21 eV in r²SCAN, and 0.04 eV in the hybrid itself.", "mean_B_O_B_angles_degrees": {"in the plane": 148.1, "across the plane": 147.4}, "electronic_permittivity_r2scan": 4.39, "share_of_exact_exchange": 0.228, "orbitals_of_the_edges_r2scan": {"valence": {"O 2p": 0.722, "Ga 3d": 0.009, "Lu 5p": 0.006, "Lu 4f": 0.24, "La 5d": 0.006, "Y 4d": 0.006}, "conduction": {"O 2s": 0.261, "O 2p": 0.112, "Ga 4s": 0.33, "Lu 6s": 0.035, "Lu 5d": 0.006, "La 5s": 0.01, "La 6s": 0.098, "La 5d": 0.021, "La 4f": 0.024, "Y 4s": 0.006, "Y 5s": 0.071, "Y 4d": 0.022}}, "gap_eV": {"r²SCAN": 4.488, "HSE06": 5.712, "dielectric-dependent hybrid": 6.219, "that hybrid with spin–orbit coupling": 6.049}, "structure_before_relaxing_A": {"symbols": ["O", "O", "O", "O", "O", "O", "O", "O", "O", "O", "O", "O", "Ga", "Ga", "Ga", "Lu", "La", "Y", "La", "Y"], "cell": [[5.54, 0.0, 0.0], [0.0, 5.54, 0.0], [0.0, 0.0, 7.834]], "positions": [[1.2465, 1.5235, -0.195869], [4.0165, 1.2465, 0.195869], [1.5235, 4.2935, -0.195869], [4.2935, 4.0165, 0.195869], [0.276974, 0.0, 1.9585], [2.493026, 2.77, 1.9585], [1.2465, 1.5235, 4.112869], [4.0165, 1.2465, 3.721131], [1.5235, 4.2935, 4.112869], [4.2935, 4.0165, 3.721131], [-0.276974, 0.0, 5.8755], [3.046974, 2.77, 5.8755], [0.0, 0.0, 0.0], [2.77, 2.77, 0.0], [0.0, 0.0, 3.917], [2.77, 2.77, 3.917], [2.77, 0.0, 1.9585], [0.0, 2.77, 1.9585], [2.77, 0.0, 5.8755], [0.0, 2.77, 5.8755]]}, "structure_after_relaxing_A": {"symbols": ["O", "O", "O", "O", "O", "O", "O", "O", "O", "O", "O", "O", "Ga", "Ga", "Ga", "Lu", "La", "Y", "La", "Y"], "cell": [[5.54, 0.0, 0.0], [0.0, 5.54, 0.0], [-0.006727, -0.0754, 7.878931]], "positions": [[1.11832, 1.565977, 7.456349], [3.964941, 1.190762, 0.384644], [1.568332, 4.273838, 7.494287], [4.414953, 3.898623, 0.422582], [0.485654, 0.231629, 1.919023], [2.172017, 2.83439, 1.851595], [0.972915, 1.613371, 4.408337], [3.947552, 0.991023, 3.575976], [1.58572, 4.473577, 4.302955], [4.560358, 3.851229, 3.470594], [5.047619, -0.307029, 5.959908], [3.361256, 2.63021, 6.027336], [0.0, 0.0, 0.0], [2.77, 2.77, 0.0], [-0.003364, -0.0377, 3.939466], [2.766636, 2.7323, 3.939466], [2.82536, -0.238747, 1.91089], [-0.058827, 2.457727, 1.889422], [2.707912, 0.163347, 5.968041], [0.0521, 3.006873, 5.989509]]}}, {"material": "BiScO₃", "is_an_ordered_model_of_an_alloy": false, "strains_along_the_cell_vectors_in_the_plane_percent": [-2.76, -2.76], "principal_strains_in_the_plane_percent": [-2.76, -2.76], "strain_along_the_growth_percent": 2.53, "mean_bonds_A": {"Sc–O": 2.098}, "mean_B_O_B_angles_degrees": {"in the plane": 142.5, "across the plane": 146.2}, "electronic_permittivity_r2scan": 6.05, "share_of_exact_exchange": 0.165, "orbitals_of_the_edges_r2scan": {"valence": {"O 2p": 0.757, "Sc 3d": 0.026, "Bi 6s": 0.196, "Bi 6p": 0.011}, "conduction": {"O 2s": 0.126, "O 2p": 0.106, "Sc 3s": 0.006, "Sc 4s": 0.011, "Sc 3d": 0.259, "Bi 6p": 0.493}}, "gap_eV": {"r²SCAN": 3.36, "HSE06": 4.034, "dielectric-dependent hybrid": 4.116, "that hybrid with spin–orbit coupling": 3.626}, "structure_before_relaxing_A": {"symbols": ["O", "O", "O", "O", "O", "O", "O", "O", "O", "O", "O", "O", "Sc", "Sc", "Sc", "Sc", "Bi", "Bi", "Bi", "Bi"], "cell": [[5.54, 0.0, 0.0], [0.0, 5.54, 0.0], [0.0, 0.0, 8.193232]], "positions": [[1.2465, 1.5235, -0.204825], [4.0165, 1.2465, 0.204825], [1.5235, 4.2935, -0.204825], [4.2935, 4.0165, 0.204825], [0.277008, 0.0, 2.048308], [2.492992, 2.77, 2.048308], [1.2465, 1.5235, 4.301441], [4.0165, 1.2465, 3.891791], [1.5235, 4.2935, 4.301441], [4.2935, 4.0165, 3.891791], [-0.277008, 0.0, 6.144924], [3.047008, 2.77, 6.144924], [0.0, 0.0, 0.0], [2.77, 2.77, 0.0], [0.0, 0.0, 4.096616], [2.77, 2.77, 4.096616], [2.77, 0.0, 2.048308], [0.0, 2.77, 2.048308], [2.77, 0.0, 6.144924], [0.0, 2.77, 6.144924]]}, "structure_after_relaxing_A": {"symbols": ["O", "O", "O", "O", "O", "O", "O", "O", "O", "O", "O", "O", "Sc", "Sc", "Sc", "Sc", "Bi", "Bi", "Bi", "Bi"], "cell": [[5.54, 0.0, 0.0], [0.0, 5.54, 0.0], [0.0, 0.0, 8.260617]], "positions": [[1.037359, 1.714962, 7.799343], [3.807359, 1.055038, 0.461274], [1.732641, 4.484962, 7.799343], [4.502641, 3.825038, 0.461274], [0.608578, 0.148824, 2.065154], [2.161422, 2.918824, 2.065154], [1.037359, 1.714962, 4.591583], [3.807359, 1.055038, 3.669034], [1.732641, 4.484962, 4.591583], [4.502641, 3.825038, 3.669034], [4.931422, -0.148824, 6.195463], [3.378578, 2.621176, 6.195463], [0.0, 0.0, -0.0], [2.77, 2.77, -0.0], [0.0, 0.0, 4.130309], [2.77, 2.77, 4.130309], [2.828224, -0.204613, 2.065154], [-0.058224, 2.565387, 2.065154], [2.711776, 0.204613, 6.195463], [0.058224, 2.974613, 6.195463]]}}], "superlattice": {"thicknesses_A": {"BiScO₃": 22.7, "La₀.₅Y₀.₅Ga₀.₇₅Lu₀.₂₅O₃": 25.6}, "atoms_held": [1, 3, 6, 8, 11, 14, 17, 20, 23, 26, 29, 31, 34, 36, 39, 42, 45, 48, 51, 53, 56, 59, 63, 66, 70, 73, 76, 79, 82, 85, 89, 92, 95, 98, 102, 105, 108, 111, 115, 118], "structure_before_relaxing_A": {"symbols": ["O", "O", "O", "O", "O", "O", "O", "O", "O", "O", "O", "O", "O", "O", "O", "O", "O", "O", "O", "O", "O", "O", "O", "O", "O", "O", "O", "O", "O", "O", "O", "O", "O", "Sc", "Sc", "Sc", "Sc", "Sc", "Sc", "Sc", "Sc", "Sc", "Sc", "Sc", "Bi", "Bi", "Bi", "Bi", "Bi", "Bi", "Bi", "Bi", "Bi", "Bi", "Bi", "O", "O", "O", "O", "O", "O", "O", "O", "O", "O", "O", "O", "O", "O", "O", "O", "O", "O", "O", "O", "O", "O", "O", "O", "O", "O", "O", "O", "O", "O", "O", "O", "O", "O", "O", "O", "O", "O", "O", "Ga", "Ga", "Ga", "Ga", "Ga", "Ga", "Ga", "Ga", "Ga", "Ga", "Lu", "Lu", "Lu", "La", "La", "La", "Y", "Y", "Y", "La", "La", "La", "La", "Y", "Y", "Y"], "cell": [[5.54, 0.0, 0.0], [0.0, 5.54, 0.0], [-0.021863, -0.24505, 48.323222]], "positions": [[1.015496, 1.469912, 47.861948], [1.037359, 1.714962, 7.799343], [1.037359, 1.714962, 16.05996], [3.807359, 1.055038, 8.721891], [3.807359, 1.055038, 16.982508], [1.710778, 4.239912, 47.861948], [1.732641, 4.484962, 7.799343], [1.732641, 4.484962, 16.05996], [4.502641, 3.825038, 8.721891], [4.502641, 3.825038, 16.982508], [0.608578, 0.148824, 2.065154], [0.608578, 0.148824, 10.325771], [0.608578, 0.148824, 18.586388], [2.161422, 2.918824, 2.065154], [2.161422, 2.918824, 10.325771], [2.161422, 2.918824, 18.586388], [1.037359, 1.714962, 4.591583], [1.037359, 1.714962, 12.8522], [1.037359, 1.714962, 21.112817], [3.807359, 1.055038, 3.669034], [3.807359, 1.055038, 11.929651], [3.807359, 1.055038, 20.190268], [1.732641, 4.484962, 4.591583], [1.732641, 4.484962, 12.8522], [1.732641, 4.484962, 21.112817], [4.502641, 3.825038, 3.669034], [4.502641, 3.825038, 11.929651], [4.502641, 3.825038, 20.190268], [4.931422, 5.391176, 6.195463], [4.931422, 5.391176, 14.45608], [3.378578, 2.621176, 6.195463], [3.378578, 2.621176, 14.45608], [3.378578, 2.621176, 22.716697], [-0.0, -0.0, -0.0], [-0.0, -0.0, 8.260617], [-0.0, -0.0, 16.521234], [2.77, 2.77, 8.260617], [2.77, 2.77, 16.521234], [-0.0, -0.0, 4.130309], [-0.0, -0.0, 12.390926], [-0.0, -0.0, 20.651543], [2.77, 2.77, 4.130309], [2.77, 2.77, 12.390926], [2.77, 2.77, 20.651543], [2.828224, 5.335387, 2.065154], [2.828224, 5.335387, 10.325771], [2.828224, 5.335387, 18.586388], [5.481776, 2.565387, 2.065154], [5.481776, 2.565387, 10.325771], [5.481776, 2.565387, 18.586388], [2.711776, 0.204613, 6.195463], [2.711776, 0.204613, 14.45608], [0.058224, 2.974613, 6.195463], [0.058224, 2.974613, 14.45608], [0.058224, 2.974613, 22.716697], [1.123365, 1.622527, 24.263847], [1.116638, 1.547127, 32.142778], [1.109911, 1.471727, 40.021709], [3.963259, 1.171912, 25.071073], [3.956532, 1.096512, 32.950004], [3.949805, 1.021112, 40.828935], [3.964941, 1.190762, 0.384644], [1.573377, 4.330388, 24.301785], [1.56665, 4.254988, 32.180716], [1.559923, 4.179588, 40.059647], [4.413271, 3.879773, 25.109011], [4.406544, 3.804373, 32.987942], [4.399817, 3.728973, 40.866873], [4.414953, 3.898623, 0.422582], [0.483972, 0.212779, 26.605452], [0.477245, 0.137379, 34.484383], [0.470518, 0.061979, 42.363314], [2.170335, 2.81554, 26.538024], [2.163608, 2.74014, 34.416955], [2.156881, 2.66474, 42.295886], [0.971233, 1.594521, 29.094766], [0.964506, 1.519121, 36.973697], [0.957779, 1.443721, 44.852628], [3.94587, 0.972173, 28.262405], [3.939143, 0.896773, 36.141336], [3.932416, 0.821373, 44.020267], [1.584038, 4.454727, 28.989384], [1.577311, 4.379327, 36.868315], [1.570584, 4.303927, 44.747246], [4.558676, 3.832379, 28.157023], [4.551949, 3.756979, 36.035954], [4.545222, 3.681579, 43.914885], [5.052664, 5.289521, 22.767406], [5.045937, 5.214121, 30.646337], [5.03921, 5.138721, 38.525268], [5.032483, 5.063321, 46.404199], [3.359574, 2.61136, 30.713765], [3.352847, 2.53596, 38.592696], [3.34612, 2.46056, 46.471627], [-0.001682, -0.01885, 24.686429], [-0.008409, -0.09425, 32.56536], [-0.015136, -0.16965, 40.444291], [2.768318, 2.75115, 24.686429], [2.761591, 2.67575, 32.56536], [2.754864, 2.60035, 40.444291], [2.77, 2.77, -0.0], [-0.005046, -0.05655, 28.625895], [-0.011773, -0.13195, 36.504826], [-0.0185, -0.20735, 44.383757], [2.764954, 2.71345, 28.625895], [2.758227, 2.63805, 36.504826], [2.7515, 2.56265, 44.383757], [2.823678, 5.282403, 26.597319], [2.816951, 5.207003, 34.47625], [2.810224, 5.131603, 42.355181], [5.479491, 2.438877, 26.575851], [5.472764, 2.363477, 34.454782], [5.466037, 2.288077, 42.333713], [2.712957, 0.219897, 22.775539], [2.70623, 0.144497, 30.65447], [2.699503, 0.069097, 38.533401], [2.692776, -0.006303, 46.412332], [0.050418, 2.988023, 30.675938], [0.043691, 2.912623, 38.554869], [0.036964, 2.837223, 46.4338]]}, "structure_after_relaxing_A": {"symbols": ["O", "O", "O", "O", "O", "O", "O", "O", "O", "O", "O", "O", "O", "O", "O", "O", "O", "O", "O", "O", "O", "O", "O", "O", "O", "O", "O", "O", "O", "O", "O", "O", "O", "Sc", "Sc", "Sc", "Sc", "Sc", "Sc", "Sc", "Sc", "Sc", "Sc", "Sc", "Bi", "Bi", "Bi", "Bi", "Bi", "Bi", "Bi", "Bi", "Bi", "Bi", "Bi", "O", "O", "O", "O", "O", "O", "O", "O", "O", "O", "O", "O", "O", "O", "O", "O", "O", "O", "O", "O", "O", "O", "O", "O", "O", "O", "O", "O", "O", "O", "O", "O", "O", "O", "O", "O", "O", "O", "O", "Ga", "Ga", "Ga", "Ga", "Ga", "Ga", "Ga", "Ga", "Ga", "Ga", "Lu", "Lu", "Lu", "La", "La", "La", "Y", "Y", "Y", "La", "La", "La", "La", "Y", "Y", "Y"], "cell": [[5.54, 0.0, 0.0], [0.0, 5.54, 0.0], [-0.021863, -0.24505, 48.323222]], "positions": [[1.097048, 1.458452, 47.892545], [1.037359, 1.714962, 7.799343], [1.040182, 1.715688, 16.058063], [3.807359, 1.055038, 8.721891], [3.81618, 1.061876, 17.005507], [1.567044, 4.079874, 47.955045], [1.732641, 4.484962, 7.799343], [1.733937, 4.485112, 16.059034], [4.502641, 3.825038, 8.721891], [4.512976, 3.821175, 16.988309], [0.563256, 0.156644, 2.091345], [0.608578, 0.148824, 10.325771], [0.604363, 0.160633, 18.58722], [2.168292, 2.918059, 2.046883], [2.161422, 2.918824, 10.325771], [2.161436, 2.909677, 18.576883], [1.029645, 1.72907, 4.591207], [1.037359, 1.714962, 12.8522], [1.091587, 1.673506, 21.17014], [3.799252, 1.062599, 3.67939], [3.807359, 1.055038, 11.929651], [3.786145, 1.024244, 20.283064], [1.733826, 4.498899, 4.572596], [1.732641, 4.484962, 12.8522], [1.718183, 4.470699, 21.016896], [4.496125, 3.832282, 3.666632], [4.502641, 3.825038, 11.929651], [4.491385, 3.820396, 20.210652], [4.927384, 5.397432, 6.199649], [4.931422, 5.391176, 14.45608], [3.374348, 2.624868, 6.192328], [3.378578, 2.621176, 14.45608], [3.289111, 2.666735, 22.742267], [-0.013279, 0.03927, 0.062656], [0.0, 0.0, 8.260617], [-4.4e-05, 0.005038, 16.525559], [2.77, 2.77, 8.260617], [2.77267, 2.769316, 16.520583], [-0.010851, 0.015523, 4.136936], [0.0, 0.0, 12.390926], [0.019113, -0.007671, 20.661092], [2.762434, 2.773725, 4.122025], [2.77, 2.77, 12.390926], [2.748291, 2.777497, 20.639098], [2.80679, 5.343131, 2.076748], [2.828224, 5.335387, 10.325771], [2.818326, 5.336461, 18.62637], [5.457079, 2.614174, 2.040517], [5.481776, 2.565387, 10.325771], [5.475931, 2.577581, 18.587004], [2.709257, 0.208145, 6.192062], [2.711776, 0.204613, 14.45608], [0.053769, 2.975936, 6.199071], [0.058224, 2.974613, 14.45608], [0.055493, 2.943792, 22.790566], [1.155015, 1.592578, 24.302271], [1.116638, 1.547127, 32.142778], [1.110259, 1.471263, 40.026837], [3.978373, 1.187534, 25.050204], [3.956532, 1.096512, 32.950004], [3.951328, 1.012101, 40.826402], [3.754283, 1.132891, 0.454885], [1.626575, 4.362647, 24.339482], [1.56665, 4.254988, 32.180716], [1.563352, 4.176744, 40.058948], [4.41757, 3.877182, 25.093095], [4.406544, 3.804373, 32.987942], [4.405913, 3.721488, 40.863146], [4.345695, 3.881521, 0.49066], [0.47255, 0.203054, 26.606284], [0.477245, 0.137379, 34.484383], [0.482258, 0.050575, 42.362366], [2.179218, 2.808446, 26.532195], [2.163608, 2.74014, 34.416955], [2.166534, 2.663815, 42.304327], [0.964403, 1.597833, 29.08277], [0.964506, 1.519121, 36.973697], [0.988088, 1.419956, 44.850931], [3.941699, 0.970608, 28.258133], [3.939143, 0.896773, 36.141336], [3.950663, 0.822672, 43.99762], [1.581385, 4.454994, 28.988225], [1.577311, 4.379327, 36.868315], [1.56388, 4.275215, 44.779993], [4.557683, 3.830584, 28.152179], [4.551949, 3.756979, 36.035954], [4.564074, 3.665338, 43.90671], [5.093507, 5.403995, 22.752769], [5.044432, 5.213949, 30.644855], [5.03921, 5.138721, 38.525268], [5.013511, 5.067678, 46.366069], [3.358458, 2.610749, 30.711703], [3.352847, 2.53596, 38.592696], [3.392862, 2.439803, 46.497945], [0.000329, -0.045562, 24.684406], [-0.008409, -0.09425, 32.56536], [-0.01198, -0.176615, 40.444181], [2.782452, 2.752193, 24.665605], [2.761591, 2.67575, 32.56536], [2.75873, 2.59692, 40.44815], [2.729456, 2.789519, 0.07678], [-0.009875, -0.059686, 28.624427], [-0.011773, -0.13195, 36.504826], [-0.016696, -0.216829, 44.382151], [2.76487, 2.716168, 28.621037], [2.758227, 2.63805, 36.504826], [2.777658, 2.556848, 44.399951], [2.817454, 5.291559, 26.578821], [2.816951, 5.207003, 34.47625], [2.815532, 5.12543, 42.357032], [5.484854, 2.42894, 26.587816], [5.472764, 2.363477, 34.454782], [5.476604, 2.277348, 42.324907], [2.715965, 0.201765, 22.709222], [2.704785, 0.145048, 30.651054], [2.699503, 0.069097, 38.533401], [2.68504, 0.004639, 46.43972], [0.049838, 2.987737, 30.674851], [0.043691, 2.912623, 38.554869], [0.0609, 2.847848, 46.370916]]}}, "run_times": ["r²SCAN relaxation of a strained layer in the DFT code, 4 runs (20 atoms): 51 to 147 s each on 16 vCPUs (Intel Xeon).", "r²SCAN bands and permittivity of a strained layer in the DFT code, 2 runs (20 atoms): 86 to 185 s each on 16 vCPUs (Intel Xeon).", "r²SCAN, HSE06, dielectric-dependent hybrid and spin–orbit levels of a strained layer in the DFT code, 2 runs (20 atoms): 147 to 301 s each on 16 vCPUs (Intel Xeon).", "r²SCAN relaxation of the superlattice (120 atoms): 350 s on 16 vCPUs (Intel Xeon)."]}